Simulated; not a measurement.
{"formula": "Zn2TeS", "space_group": "Cm", "property": "point defect", "of": {"defect": "interstitial H"}, "method": {"name": "DD-RSH-CAM supercell at one k-point, with the atoms held where r²SCAN left them after a search in PBEsol, and corrected for its size", "program": "VASP 6.6.1, with our DFT code for the band gap and the permittivities, and pydefect 0.10.1 for the correction", "known_error": "Hydrogen's levels were 0.13 eV from measured ones on average in eight semiconductors."}, "notes": ["Charges from +1 to −1 were calculated, in a supercell of 48 atoms whose images lie 10.7 Å apart. There, at one mean-value k-point, away from Γ, VASP relaxed 13 defect structures with PBEsol, and then, with r²SCAN, the best at each charge that the defect held. A relaxation stops, often at its first step in the second functional, once it is predicted to gain under 4 meV more in the first or 8 meV in the second, and that gain is counted. One that runs out of steps may have up to 50 meV left. The size correction (after Kumagai and Oba) uses a static permittivity of 9.8 to 10.2 by axis.", "Only its likeliest places were calculated, so a lower one may have been missed. Only the nearest neighbours are listed, so longer bonds may be left out.", "The remaining notes are on the crystal's structure and ground state.", "The gap in r²SCAN is typically 20 to 30% too narrow, by our tests."], "values": {"host_band_gap_eV": 2.54, "stable_charges": [1, -1], "transition_levels": [{"charges": "+1/-1", "above_valence_band_eV": 1.38, "below_conduction_band_eV": 1.15}]}, "structure": {"cell": {"a": 13.464, "b": 4.078, "c": 7.037, "beta": 100.39}, "sites": [["Zn", "2a", 0, 0, 0], ["Zn", "2a", 0.2278, 0, 0.748], ["Zn", "2a", 0.4718, 0, 0.4433], ["Zn", "2a", 0.7437, 0, 0.2031], ["Te", "2a", 0.4256, 0, 0.7915], ["Te", "2a", 0.6692, 0, 0.5256], ["S", "2a", 0.1784, 0, 0.0482], ["S", "2a", 0.921, 0, 0.275]], "relaxed_in": "r²SCAN", "starting_structure": "a calculated one from the Alexandria database"}, "ground_state": {"method": "r²SCAN", "program": "our DFT code", "energy_above_hull_meV_per_atom": 50, "magnetic_order": "none"}, "notes_on_the_results": {"notes": ["VASP then ran DD-RSH-CAM on three of the defect's structures and on the perfect cell, with the atoms held. Those are the states that were stable in r²SCAN or might become so, and the hybrid hasn't tested any other charge. The valence-band top is the perfect cell's highest level, moved by r²SCAN's step from its k-point to the true top, and the gap of 2.5 eV is DD-RSH-CAM's by our DFT code. These values leave out spin–orbit coupling, which narrows the ground state's gap by 0.10 eV. DD-RSH-CAM's share of exact exchange falls from 100% at short range to 15% at long range, which is the inverse of the crystal's electronic permittivity, and is half way between at 0.4 Å.", "As the Fermi level rises through the gap, the defect's charge goes from +1 to −1. (+1/−1) lies 1.38 eV above the valence-band top and 1.15 eV below the conduction-band bottom. It takes more than one electron at once (negative U), and there the charge 0 lies 0.56 eV higher.", "Counting from the valence-band top, the study from r²SCAN's energies, in HSE06's gap of 2.1 eV, has (+1/−1) at 1.00 eV. That puts (+1/−1) 1.10 eV below HSE06's conduction-band bottom.", "At a charge of +1, it has 1 S at 1.36 Å, and one Zn atom has moved 0.9 Å away from it. At a charge of −1, it has 2 Zn at 1.66 to 1.70 Å, and one Zn atom has moved 0.9 Å towards it."]}, "run_times": {"this_property": ["Our DFT code, r²SCAN DFPT permittivity and Born charges with their ground state (8 atoms, 80 k-points, 640-point k-mesh for the density and further k-points of its own for the field's response): 1.8 min on 16 vCPUs (AMD EPYC).", "Our DFT code, RPA@r²SCAN dielectric matrix at one q-point with its ground state (8 atoms, 4 k-points, 793 empty bands, 150 eV screening cutoff): 16 s on 16 vCPUs (AMD EPYC).", "Our DFT code, DD-RSH-CAM single point (8 atoms, 64 k-points): 97 s on 16 vCPUs (AMD EPYC).", "Our DFT code, DD-RSH-CAM's screened stand-in single point with band energies (8 atoms, 64 k-points, bands at 1 k-point): 1.7 min on 16 vCPUs (AMD EPYC).", "Our DFT code, r²SCAN single point (8 atoms, 60 k-points): 5 s on 4 vCPUs (Intel Xeon 6975P-C).", "Our DFT code, HSE06 single point with band energies (8 atoms, 64 k-points, bands at 1 k-point): 79 s on 16 vCPUs (AMD EPYC).", "Our DFT code, r²SCAN single point with band energies (8 atoms, 96 k-points, bands at 4 k-points): 18 s on 4 vCPUs (Intel Xeon Platinum 8488C).", "Our DFT code, r²SCAN DFPT Γ-point phonons, permittivity and Born charges with their ground state (8 atoms, 80 k-points, 640-point k-mesh for the density and further k-points of its own for the field's response): 95 s on 16 vCPUs (AMD EPYC).", "pydefect, finite-size charge corrections, 20 runs: 2 to 3 s each on 4 vCPUs, summing to 51 s.", "Its runs, timed or not, include those on the perfect crystal, and the semilocal search for the defect's structures."]}}